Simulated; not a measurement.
{"formula": "SrMoO3", "space_group": "P4/mmm", "property": "core-level shift in X-ray photoemission", "of": {"line": "Mo 3d", "reference": "molybdenum, in space group 229"}, "method": {"name": "r²SCAN without a U or spin–orbit coupling, with a core electron lifted to the Fermi level on one atom in a supercell of 40 atoms, and the valence electrons relaxed (ΔSCF). Our own script subtracts the reference crystal's result", "program": "VASP 6.6.1", "known_error": "Our only tests on magnets were ten lines of Fe, Co, Ni, NiO, Co₃Sn₂S₂, CuBi₂O₄ and VN (to which r²SCAN gives moments), of which divalent Cu's lay 1.5 eV below the measured one, and the others from 0.7 below to 0.4 above, while in ionic oxides without moments most lines were about 1 eV too high."}, "notes": ["A positive shift is a higher binding energy than the reference's. The initial-state part is from the level's depth in the ground state, and the screening part is positive where the hole is screened less well than in the reference. Satellites, vibrations and surfaces are left out.", "The level's depth is from the crystal's own cell, and the screening part from two runs of the supercell with the same settings, with the hole and without. There the hole's atom is a species of its own, and the others may have softer PAW files.", "The reference was calculated at its measured structure.", "The remaining notes are on the crystal's structure and ground state.", "r²SCAN+U can choose the wrong magnetic order, or give one to a crystal that really has none.", "With a U, an order of the d orbitals can distort a crystal far more than it really does."], "caution": "Some of these results are doubtful; see the notes after them.", "values": {"binding_energy_from_the_fermi_level_eV": 229.18, "binding_energy_shift_eV": 1.28, "initial_state_part_eV": 1.45, "screening_part_eV": -0.17, "counted_from": "the Fermi level", "reference_counted_from": "the Fermi level"}, "structure": {"cell": {"a": 4.065, "c": 3.902}, "sites": [["Sr", "1a", 0, 0, 0], ["Mo", "1d", 0.5, 0.5, 0.5], ["O", "1c", 0.5, 0.5, 0], ["O", "2e", 0, 0.5, 0.5]], "relaxed_in": "r²SCAN+U (U = 2.7 eV on Mo)", "starting_structure": "a calculated one from the Materials Project"}, "ground_state": {"method": "r²SCAN+U", "program": "our DFT code", "energy_above_hull_meV_per_atom": 30, "magnetic_order": "antiferromagnetic"}, "notes_on_the_results": {"notes": ["The spins were started in the crystal's antiferromagnetic order, but without its U. The reference, molybdenum, is calculated with no moments allowed, so any shift includes what the moments themselves do. The calculated moment on Mo, if it is real, would split the line into a multiplet. That is left out, since the level is averaged over both spins, so a spectrum's tallest peak may lie elsewhere. The hole changes its atom's valence moment from 0.8 to 1.2 μB. A real line then has satellites, and this is the energy of its best screened part.", "A magnetic oxide or halide that has no gap here may be a false metal, whose orbitals can rearrange throughout the supercell once the hole lowers the symmetry, and so make the hole too cheap. A cell of 20 atoms gives the same cost within 0.1 eV, which shows no sign of such a rearrangement. It doesn't tell whether the real crystal has a gap.", "The remaining notes are on the crystal's structure and ground state.", "The crystal's relaxation began in space group Pm-3m with 5 atoms in the primitive cell, and didn't keep that symmetry.", "The crystal lies 30 meV per atom above another structure of this formula, one from the Materials Project in space group P-1.", "The crystal comes out as a metal with its U, which suits insulators: a U favours moments, and an order of charges or orbitals that would open a gap can be missed."]}, "run_times": {"this_property": ["VASP, r²SCAN ground state with its core levels, 2 runs: 26 s (1 atom, 24×24×24 k-mesh) and 1.9 min (10 atoms, 648 k-points, spin-polarised) on 16 vCPUs.", "VASP, r²SCAN ΔSCF core-level binding energy from a ground state and a core-hole run, 3 runs: from 3.6 min (20 atoms, 5×5×5 k-mesh, spin-polarised) to 11 min (40 atoms, 75 k-points, spin-polarised) on 16 vCPUs, summing to 19 min.", "Together these used 5.7 vCPU-hours.", "Its runs, timed or not, include those on its reference."]}}